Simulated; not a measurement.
{"series": "AlFI*, on the clean faces of conductors", "what_changes": "the face", "about": "These values are gathered from the members' own records, and the series may have further members that aren't given here. A pair of members is compared in the methods that have both. The methods disagree on it if two put it in opposite orders, each by more than any stated margin, and it's otherwise too close to tell if one is within that margin. Signs are counted likewise. A percentage is null where the mean size is within the margin. Agreement between methods doesn't show that they're right.", "quantities": [{"quantity": "the energy of Al(solid) + HF(g) + HI(g) → AlFI* + H2(g), in eV", "methods_and_checks": ["Plane-wave PAW DFT. rev-vdW-DF2 made the structures and vibrations, from starts that learned potentials proposed, and r²SCAN+rVV10, optB88-vdW and RPBE are single points on those structures. optB88-vdW is close kin to rev-vdW-DF2, so their agreement shows little, and RPBE has no dispersion, so it binds large fragments too weakly. A star marks what is adsorbed. Each fragment is alone in its cell on a clean face, where a film that grows is crowded and rough. Energies are electronic, with no zero-point energy unless they say so. Against 9 binding energies of H, O and small molecules on Ru, Rh and Ir, derived from measurements, the mean absolute error was 0.33 eV (29% of the mean size) in rev-vdW-DF2, 0.49 (43%) in r²SCAN+rVV10, 0.33 (29%) in optB88-vdW and 0.29 (25%) in RPBE. In rev-vdW-DF2, all of them were too strong. RPBE's error is mostly that of NH₃ and two alkanes, which it binds too weakly or not at all. In rev-vdW-DF2, 7 differences between them of over 0.2 eV (0.61 on average) were 25% off, and 100% had the right sign. So rev-vdW-DF2 missed our pass mark (0.2 eV and 25%, with differences under 50% off and 85% right in sign). Trends between faces are barely tested. No measured case had a halogen, a precursor or a large ligand, or was on Mo or a compound. In all 26 whole reactions that were checked against tabulated enthalpies (of metal halides, carbonyls and RuO₄), all four methods put the way from the gaseous precursor to the film too far uphill, by a mean 1.6 to 1.9 eV a molecule (47% to 57% of the mean size). Their spread doesn't show this error, and how it's shared among the steps is unknown."], "members": [{"member": "Al₃Ta(110)", "rev-vdW-DF2": -3.44, "r²SCAN+rVV10": -3.63, "optB88-vdW": -3.64, "RPBE": -2.86}, {"member": "Al₃Ti(110)", "rev-vdW-DF2": -3.68, "r²SCAN+rVV10": -3.86, "optB88-vdW": -3.88, "RPBE": -3.1}, {"member": "CoAl(110)", "note": "It is 0.50 eV higher in rev-vdW-DF2 in the lowest pose found with no bond past the usual limit. In DFT 3 of its 7 starts didn't stay whole, and the lowest of those became AlF* + I*, so this minimum may be a high and short-lived one, whose energy is no guide to how strongly the face binds it.", "rev-vdW-DF2": -4.8, "r²SCAN+rVV10": -5.16, "optB88-vdW": -4.9, "RPBE": -3.97}, {"member": "D0₂₃-ZrAl₃(110)", "rev-vdW-DF2": -3.66, "r²SCAN+rVV10": -3.81, "optB88-vdW": -3.86, "RPBE": -3.12}, {"member": "IrAl(110)", "note": "In DFT 1 of its 6 starts didn't stay whole, and the lowest of those became AlF* + I*, so this minimum may be a high and short-lived one, whose energy is no guide to how strongly the face binds it.", "rev-vdW-DF2": -4.43, "r²SCAN+rVV10": -4.74, "optB88-vdW": -4.59, "RPBE": -3.69}, {"member": "NiAl(100)", "note": "In DFT 1 of its 5 starts didn't stay whole, and the lowest of those became AlF* + I*, so this minimum may be a high and short-lived one, whose energy is no guide to how strongly the face binds it.", "rev-vdW-DF2": -3.98, "r²SCAN+rVV10": -4.08, "optB88-vdW": -4.23, "RPBE": -3.4}, {"member": "NiAl(110)", "rev-vdW-DF2": -3.67, "r²SCAN+rVV10": -3.94, "optB88-vdW": -3.9, "RPBE": -3.04}, {"member": "RhAl(110)", "note": "It has a pose 0.37 eV lower in rev-vdW-DF2 that counts as broken, though its Al–I distance is only 3.50 Å, so its energy depends on where a bond is taken to end. In DFT 3 of its 6 starts didn't stay whole, and the lowest of those became AlF* + I*, so this minimum may be a high and short-lived one, whose energy is no guide to how strongly the face binds it.", "rev-vdW-DF2": -4.21, "r²SCAN+rVV10": -4.46, "optB88-vdW": -4.39, "RPBE": -3.49}, {"member": "γ-TiAl(110)", "rev-vdW-DF2": -3.78, "r²SCAN+rVV10": -4.0, "optB88-vdW": -3.99, "RPBE": -3.23}], "agreement": {"margin": 0.05, "all methods but RPBE": {"on_each_member's_sign": {"agree": 9, "disagree": 0}, "on_each_pair's_order": {"agree": 33, "disagree": 0, "too_close_to_tell": 3}}, "all methods": {"on_each_member's_sign": {"agree": 9, "disagree": 0}, "on_each_pair's_order": {"agree": 33, "disagree": 2, "too_close_to_tell": 1}}, "r²SCAN+rVV10 against rev-vdW-DF2": {"on_each_member's_sign": {"agree": 9, "disagree": 0}, "on_each_pair's_order": {"agree": 33, "disagree": 0, "too_close_to_tell": 3}, "mean_difference": -0.226, "mean_absolute_difference_as_percent_of_the_mean_size": 5.7, "mean_absolute_difference_in_changes_between_members_as_percent_of_their_mean_size": 19.3}, "optB88-vdW against rev-vdW-DF2": {"on_each_member's_sign": {"agree": 9, "disagree": 0}, "on_each_pair's_order": {"agree": 33, "disagree": 0, "too_close_to_tell": 3}, "mean_difference": -0.192, "mean_absolute_difference_as_percent_of_the_mean_size": 4.9, "mean_absolute_difference_in_changes_between_members_as_percent_of_their_mean_size": 9.5}, "RPBE against rev-vdW-DF2": {"on_each_member's_sign": {"agree": 9, "disagree": 0}, "on_each_pair's_order": {"agree": 33, "disagree": 0, "too_close_to_tell": 3}, "mean_difference": 0.639, "mean_absolute_difference_as_percent_of_the_mean_size": 16.1, "mean_absolute_difference_in_changes_between_members_as_percent_of_their_mean_size": 22.6}}}]}